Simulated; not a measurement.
{"formula": "TlAlO2", "space_group": "Fd-3m", "property": "infrared spectrum", "method": {"name": "r²SCAN, from the harmonic vibrations at Γ and the Born charges", "program": "dft", "known_error": "In our tests of r²SCAN on 200 measured infrared and Raman lines of 41 crystals, half of the frequencies were within 1.6% and nine in ten within 7%, soft ones worst, but no intensity was compared with a measurement."}, "notes": ["Only a few kinds of bond are examined in naming a mode's motion, so it may also stretch others.", "The lines are at their harmonic, transverse frequencies, and a negative one is imaginary. Stability away from Γ wasn't calculated. Intensities are areas, averaged over directions and for a mole of the formula as it's written. A relative one has the largest as 100, and is null where symmetry forbids the line. Only the main shares of the kinetic energy are given.", "The values leave out spin–orbit coupling.", "The remaining notes are on the crystal's structure and ground state.", "A real form can lie above another if it is made at high pressure or temperature. DFT can also misrank two forms, as r²SCAN puts rutile above anatase, and hcp Co above bcc.", "The gap in r²SCAN is typically 20 to 30% too narrow, by our tests.", "With spin–orbit coupling a gap in r²SCAN is usually too narrow, so it needn't be nearer the real one than the gap without."], "caution": "Some of these results are doubtful; see the notes after them.", "values": {"infrared_active_lines": 3, "strongest_line_cm-1": null, "as_calculated_for_the_unstable_structure": {"strongest_line_cm-1": 942, "its_intensity_km_per_mol": 1353, "total_intensity_km_per_mol": 2733, "highest_polar_longitudinal_frequency_cm-1": 984, "lines": [{"frequency_cm-1": -169, "symmetry": "T2u", "relative_intensity": null, "raman_active": false, "kinetic_energy": "O 100%"}, {"frequency_cm-1": -65, "symmetry": "T1u", "relative_intensity": 32, "raman_active": false, "kinetic_energy": "O 52%, Al 26%, Tl 22%"}, {"frequency_cm-1": 43, "symmetry": "T2g", "relative_intensity": null, "raman_active": true, "kinetic_energy": "Tl 100%"}, {"frequency_cm-1": 281, "symmetry": "Eu", "relative_intensity": null, "raman_active": false, "kinetic_energy": "O 100%"}, {"frequency_cm-1": 355, "symmetry": "T1u", "relative_intensity": 70, "raman_active": false, "kinetic_energy": "O 60%, Al 39%"}, {"frequency_cm-1": 580, "symmetry": "T2g", "relative_intensity": null, "raman_active": true, "kinetic_energy": "Al 100%"}, {"frequency_cm-1": 942, "symmetry": "T1u", "relative_intensity": 100, "raman_active": false, "kinetic_energy": "O 76%, Al 24%", "motion": "stretches Al–O"}, {"frequency_cm-1": 964, "symmetry": "A2u", "relative_intensity": null, "raman_active": false, "kinetic_energy": "O 100%", "motion": "stretches Al–O"}]}}, "structure": {"origin_choice": 2, "cell": {"a": 7.997}, "sites": [["Tl", "8a", 0.125, 0.125, 0.125], ["Al", "8b", 0.375, 0.375, 0.375], ["O", "16d", 0.5, 0.5, 0.5]], "relaxed_in": "r²SCAN", "starting_structure": "a measured one from the Crystallography Open Database"}, "ground_state": {"method": "r²SCAN", "program": "dft", "energy_above_hull_meV_per_atom": 58, "magnetic_order": "none"}, "notes_on_the_results": {"notes": ["By symmetry, the optical modes are 2T2g, seen in Raman spectra alone; 3T1u, seen in infrared spectra alone; and A2u + Eu + T2u, seen in neither.", "No line or strength counts as a value, since the structure is unstable.", "The Born charges, as means over directions and each element's atoms, are 2.06 for Tl, 2.55 for Al and −2.30 for O.", "An imaginary frequency means that in r²SCAN the crystal would distort along that vibration. Moving the atoms along the vibration at 169i cm⁻¹ would lower the space group to I-42d, R32 or Ima2, or further, depending on how its components are combined.", "The remaining notes are on the crystal's structure and ground state.", "Its volume ends 7% larger than in the measured structure from which it began, which is beyond the usual error.", "The crystal's relaxation began in space group R-3m with 8 atoms in the primitive cell, and ended within 0.03 Å of the higher symmetry of space group Fd-3m.", "The crystal lies 58 meV per atom above another structure of this formula, one from Alexandria in space group R32."]}, "run_times": {"this_property": ["r²SCAN DFPT Γ-point phonons, permittivity and Born charges with their ground state (8 atoms, 5×5×5 k-mesh, further k-points of its own for the field's response): 14 s on 16 vCPUs (AMD EPYC)."]}}